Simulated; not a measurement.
{"property": "adsorption energy", "adsorbate": "O2", "adsorbate_name": "oxygen", "adsorbate_formula": "O2", "surface": "a free sheet of graphene", "series": ["Adsorption of light diatomic gases on a free sheet of graphene, changing the molecule", "Adsorption of oxidants on a free sheet of graphene, changing the oxidant", "Adsorption of O2 on layered materials, changing the material"], "definition": "The energy of the slab with one adsorbate, less those of the relaxed clean slab and the free adsorbate, so that a negative one means binding. It has no zero-point, thermal or spin–orbit term.", "method": "Plane-wave PAW DFT, with a dipole correction and Gaussian smearing of 0.2 eV, extrapolated to none. r²SCAN+rVV10 relaxed the slabs at a cutoff of 570 eV with a shifted 3×3 mesh. rev-vdW-DF2 and RPBE-D3 are self-consistent single points on those structures, at 510 eV. D3 is the dftd3 library's, with zero damping for RPBE. The free adsorbate is in a box, at Γ with 0.01 eV of smearing. The DFT code's cutoffs are the middle of a smooth edge, and its single points have its search for lower electronic states. Its runs with the adsorbate are spin-polarised, with a free moment.", "slab": "The sheet has the bulk crystal's lattice, and one atom is held so that it can't drift. Its cell has 50 C, and one adsorbate on one side, which is 0.77 per nm².", "search": "The learned potential PET-MAD with D3 and another learned potential proposed poses from 208 starts and 24 further moves. DFT took a few steps in 13 trials, and went on to relax 4. The search was for the whole molecule, and didn't look for its reactions, whose products may lie much lower. Starts were put in contact, so a barrier may lie between the gas and a structure here.", "known_errors": "Against 9 measured energies of hydrocarbons, N₂ and CO on graphite or graphene, r²SCAN+rVV10 passed our check. It missed them by 0.01 eV on average (3% of their mean), and changes between like cases by 0.02 eV (7%). The other methods' errors in the energies were 6% in rev-vdW-DF2 and 6% in RPBE-D3. None of those adsorbates was a radical or a reactive fragment, so this case counts as unchecked. In 76 adsorptions of molecules on silicon and, less often, its oxide and nitride, mostly weak ones, the mean differences from our values corrected to CCSD(T) were 8% (0.05 eV) for r²SCAN+rVV10, 10% for rev-vdW-DF2, 12% for ωB97M-V, 15% for RPBE-D3 and 17% for HSE06-D3. In 70 random cases, two searches that were at least as thorough as this one differed by over 0.05 eV in five (by up to 1.2 eV, or about 50%), and in a sixth only one of them found a minimum with the molecule whole. So a lower structure is missed in a few per cent or more. In 25 cases, 1.3 to 2 times the area moved the energy by 0.02 eV on average (1%), and 0.19 at most. In 27 cases on nine crystalline faces, a slab half as thick again moved it by 0.01 eV on average (1%) and 0.08 at most, but on rutile TiO₂(110) the thickness moved it by up to 0.3 eV (12%).", "adsorption_energy_eV": {"r²SCAN+rVV10": -0.12, "rev-vdW-DF2": -0.11, "RPBE-D3": -0.1}, "agreement": "The 3 functionals agree on the sign. They span 0.02 eV, or 17% of r²SCAN+rVV10's value.", "in_r²SCAN+rVV10": {"geometry": {"about": "A bond here is a distance within 0.4 Å of the sum of two covalent radii, or 0.3 Å with H.", "binding": "No atom of it is within bonding distance of the surface, and it has no ordinary hydrogen bond.", "pair_that_comes_nearest_to_a_bond_ang": {"adsorbate O to surface C": 3.2}, "height_of_its_lowest_O_over_the_outermost_C_ang": 3.08, "its_most_changed_bonds_free_and_adsorbed_ang": {"O–O": [[1.205, 1.207]]}, "largest_move_in_the_slab_but_for_H_ang": {"C": 0.02}, "shortest_distance_to_its_periodic_images_ang": 11.1}, "parts_of_the_energy_eV": {"straining_the_slab": 0.0, "straining_the_adsorbate": 0.0, "joining_the_two_in_those_shapes": -0.12}, "rVV10's_term_within_the_whole_eV": -0.08, "bader_charges_e": {"net_on_the_adsorbate's_atoms": -0.02}, "dipole_of_the_free_adsorbate_debye": 0.0, "work_function_clean_and_covered_eV": [4.27, 4.44], "moments_muB": {"free_adsorbate": 2.0, "clean_slab": 0.0, "slab_with_the_adsorbate": 2.0, "of_which_on_the_adsorbate_by_hirshfeld": 1.98}, "vibrations": {"about": "Harmonic and unscaled. The slab is fixed. Modes against the surface are rough, and those under 100 cm⁻¹ aren't listed.", "free_per_cm": [1627], "adsorbed_per_cm": [1598], "change_of_zero_point_energy_on_adsorption_eV": 0.01}, "structure": {"about": "In Å, from the slab's nearest atom, with z along the outward normal.", "cell_ang": [[12.274, 0.0, 0.0], [-6.137, 10.629, 0.0], [0.0, 0.0, 17.0]], "adsorbate": ["O 1.84 -0.79 3.09", "O 0.67 -0.52 3.09"], "nearest_atoms_of_the_slab": ["C 0.00 0.00 0.00", "C 2.45 -1.42 0.00", "C 2.45 0.00 0.00", "C 0.00 -1.42 0.00", "C 1.23 0.71 0.00", "C 1.23 -2.13 0.00", "C -1.23 0.71 0.00", "C 3.68 -2.13 0.01", "C 3.68 0.71 0.00", "C -1.23 -2.13 0.01"]}}, "orbital_levels_from_the_vacuum_eV": {"about": "An empty level within 1.2 eV of the vacuum is left out.", "r²SCAN+rVV10": {"free_adsorbate": {"highest_filled": -7.38, "lowest_empty": -3.94}}}, "runs_below": "They are those on the slab with its adsorbate, and any that ran out of memory. The references' had like inputs, and are left out with their warnings. The first steps were stopped after six on purpose, which the DFT code can call a failure.", "run_times": ["relaxations with a learned potential, and not DFT (52 atoms): 13 s on one shared H100.", "search for poses with the learned potential PET-MAD-S 1.6.0 and D3 (52 atoms): 455 s on 16 vCPUs (AMD EPYC).", "r²SCAN+rVV10 first steps from several poses in the DFT code, 3 runs (52 atoms): 468 to 531 s each on 8 vCPUs (AMD EPYC).", "r²SCAN+rVV10 relaxation, 4 runs (52 atoms): 67 to 498 s each on 8 vCPUs (AMD EPYC).", "r²SCAN+rVV10 forces at displaced structures, for vibrations, in the DFT code (52 atoms): 470 s on 8 vCPUs (AMD EPYC).", "r²SCAN+rVV10 single point (52 atoms): 205 s on 8 vCPUs (AMD EPYC).", "rev-vdW-DF2 and RPBE single points (52 atoms): 260 s on 8 vCPUs (AMD EPYC)."]}